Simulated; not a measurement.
{"formula": "SrAu2GeSe4", "space_group": "I222", "property": "Seebeck coefficient against doping and temperature", "of": {"carriers": "electrons"}, "method": {"name": "Boltzmann equation at a constant relaxation time, on HSE06's bands with spin–orbit coupling, as our own script fitted them to its levels and r²SCAN's", "program": "The DFT code and BoltzTraP2 26.3.1", "known_error": "In our tests on 16 doped crystals with gaps under 1 eV in r²SCAN, it missed 66 measured coefficients by 20 μV/K in the median, and nine in ten by under 70."}, "notes": ["BoltzTraP2 interpolated the bands from 155 k-points that symmetry leaves distinct, and misses further points near the edges by about 1 meV.", "Each mass is that of one parabolic band with as many electrons and the same conductivity or Seebeck coefficient.", "The values without an axis are for grains of all orientations side by side.", "While one sign of carrier conducts, the coefficient depends on how the relaxation time changes with energy, and not on its length. The second set of values has scattering in proportion to the density of states, which in doped crystals missed measurements by more, nearly always falling short, and sometimes had the wrong sign.", "Doping only moves the Fermi level in the static crystal's bands, which is crude at 10²¹ per cm³. Phonon drag and polarons are left out, and whether the crystal can be so doped or so heated isn't calculated."], "caution": "Some of these results are doubtful; see the notes after them.", "values": {"net_doping_per_cm3": [1e+18, 1e+19, 1e+20, 1e+21], "seebeck_coefficient_microvolt_per_K": {"300 K": [-415, -227, -82, -44], "600 K": [-517, -322, -147, -69], "900 K": [-580, -387, -204, -88]}, "seebeck_coefficient_with_scattering_by_density_of_states_microvolt_per_K": {"300 K": [-345, -164, -48, 37], "600 K": [-447, -254, -91, 35], "900 K": [-501, -309, -127, 18]}, "seebeck_coefficient_by_axis_microvolt_per_K": {"a": {"300 K": [-421, -233, -84, -50], "600 K": [-524, -328, -152, -75], "900 K": [-590, -395, -212, -93]}, "b": {"300 K": [-409, -222, -79, -32], "600 K": [-512, -316, -142, -55], "900 K": [-572, -378, -195, -75]}, "c": {"300 K": [-415, -227, -81, -48], "600 K": [-517, -322, -147, -76], "900 K": [-579, -388, -206, -95]}}, "conductivity_over_relaxation_time_1e18_per_ohm_m_s": {"300 K": [0.065, 0.65, 6.4, 43], "600 K": [0.063, 0.63, 6.1, 40], "900 K": [0.058, 0.57, 5.4, 35]}, "conductivity_over_relaxation_time_by_axis_1e18_per_ohm_m_s": {"a": {"300 K": [0.065, 0.66, 6.9, 52], "600 K": [0.067, 0.67, 6.7, 48], "900 K": [0.063, 0.63, 6.1, 43]}, "b": {"300 K": [0.074, 0.73, 6.9, 39], "600 K": [0.069, 0.69, 6.4, 36], "900 K": [0.061, 0.6, 5.6, 32]}, "c": {"300 K": [0.056, 0.56, 5.5, 37], "600 K": [0.055, 0.54, 5.2, 35], "900 K": [0.05, 0.49, 4.7, 32]}}, "undoped_seebeck_coefficient_microvolt_per_K": {"600 K": -53, "900 K": -28}, "undoped_seebeck_coefficient_with_scattering_by_density_of_states_microvolt_per_K": {"600 K": -26, "900 K": 51}, "undoped_seebeck_coefficient_by_axis_microvolt_per_K": {"a": {"600 K": -584, "900 K": -394}, "b": {"600 K": -138, "900 K": -90}, "c": {"600 K": 323, "900 K": 240}}, "undoped_conductivity_over_relaxation_time_1e18_per_ohm_m_s": {"600 K": 7.4e-05, "900 K": 0.0051}, "undoped_conductivity_over_relaxation_time_by_axis_1e18_per_ohm_m_s": {"a": {"600 K": 5.4e-05, "900 K": 0.0039}, "b": {"600 K": 7.6e-05, "900 K": 0.005}, "c": {"600 K": 9.4e-05, "900 K": 0.0064}}, "undoped_carriers_of_each_sign_per_cm3": {"600 K": 610000000000000.0, "900 K": 4.5e+16}, "fermi_level_above_the_conduction_band_bottom_eV": {"300 K": [-0.05, 0.01, 0.14, 0.43], "600 K": [-0.17, -0.05, 0.11, 0.41], "900 K": [-0.32, -0.14, 0.07, 0.37]}, "conductivity_mass_in_electron_masses": {"300 K": [0.43, 0.43, 0.44, 0.66], "600 K": [0.44, 0.44, 0.46, 0.71], "900 K": [0.49, 0.49, 0.52, 0.79]}, "seebeck_mass_in_electron_masses": {"300 K": [0.54, 0.56, 0.61, 1.5], "600 K": [0.6, 0.61, 0.64, 1.2], "900 K": [0.67, 0.68, 0.72, 1.0]}, "highest_power_factor_over_relaxation_time_1e10_W_per_m_K2_s": {"300 K": 8.1, "600 K": 19, "900 K": 29}, "doping_at_that_power_factor_per_cm3": {"300 K": 1e+21, "600 K": 1e+21, "900 K": 6e+20}, "seebeck_coefficient_at_that_power_factor_microvolt_per_K": {"300 K": -44, "600 K": -69, "900 K": -106}, "with_a_coefficient_of_at_least_100_microvolt_per_K": {"highest_power_factor_over_relaxation_time_1e10_W_per_m_K2_s": {"300 K": 4.6, "600 K": 14}, "doping_at_that_power_factor_per_cm3": {"300 K": 5e+19, "600 K": 2e+20}, "seebeck_coefficient_at_that_power_factor_microvolt_per_K": {"300 K": -116, "600 K": -100}}, "gap_of_these_bands_eV": 1.11}, "structure": {"cell": {"a": 6.666, "b": 7.751, "c": 8.175}, "sites": [["Sr", "2a", 0, 0, 0], ["Au", "4h", 0.5, 0.3103, 0], ["Ge", "2d", 0, 0.5, 0], ["Se", "8k", 0.2009, 0.3219, 0.1726]], "relaxed_in": "r²SCAN+rVV10", "starting_structure": "a calculated one, made by putting other elements into a structure from the Materials Project or the Crystallography Open Database and relaxing it with the learned potential PET-OMat"}, "ground_state": {"method": "r²SCAN+rVV10", "program": "dft", "energy_above_hull_meV_per_atom": 33, "magnetic_order": "none"}, "notes_on_the_results": {"notes": ["The bands are r²SCAN's, corrected by a fit to HSE06's own levels at 38 k-points. Near the edges the fit misses a point that is left out of it by about 1 meV, on average.", "The bands have a gap of 1.11 eV, against a gap of 0.71 eV in r²SCAN with spin–orbit coupling.", "Within 0.3 eV of their bottom, the conduction bands have minima at the zone-boundary point k = (0, 0, 1) (one valley) and at Γ (one valley, 0.04 eV higher). Here k is in the reciprocal axes of the conventional cell. Valleys with a barrier of under 15 meV between them count as one.", "The undoped values hang on the gap, and the coefficient above all on the assumption that electrons and holes have the same relaxation time. At 900 K the two sets disagree even in its sign, so the bands alone don't settle it. At 600 and 900 K they hold only for a perfect crystal, since a real one's defects can outnumber so few carriers. At 600 K the coefficient can be tens of μV/K off, since the sums count no state over 18 kT from the Fermi level. At 300 K the gap is too wide for the sums to give them.", "The highest power factor is sought among the dopings of 10¹⁷ to 10²¹ per cm³ that give the coefficient the carriers' own sign, and leave the Fermi level within 0.5 eV of the gap. At 300 and 600 K it is still rising at one of those limits. At 300 and 600 K its coefficient is under 100 μV/K in size, so the carriers' own conduction of heat would leave a poor thermoelectric.", "The remaining notes are on the crystal's structure and ground state.", "At its size, the gap in r²SCAN+rVV10 is typically 20 to 40% too narrow, by our tests, and can be under half the real one."]}, "run_times": {"this_property": ["r²SCAN single point, 2 runs (8 atoms): 9 s (45 k-points) and 16 s (192 k-points) on 4 vCPUs (AMD EPYC).", "r²SCAN single point with band energies, 2 runs (8 atoms, 108 k-points): 14 s (bands at 4 k-points) and 32 s (bands at 95 k-points) on 4 vCPUs (AMD EPYC).", "r²SCAN+SOC single point with band energies, 5 runs (8 atoms, 96 k-points): from 8 s (bands at 8 k-points) to 42 s (bands at 68 k-points) on 16 vCPUs, summing to 2.0 min.", "Gaussian-process model of a hybrid's correction to the bands, 3 runs: 1 s each on 4 vCPUs (Intel Xeon), summing to 3 s.", "HSE06+SOC single point with band energies, 2 runs (8 atoms, 3×3×3 k-mesh, light settings): 86 s (bands at 12 k-points) and 3.4 min (bands at 18 k-points) on 16 vCPUs.", "BoltzTraP2, band interpolation and Boltzmann transport (8 atoms, 6 bands, 155 irreducible k-points): 4 s on 4 vCPUs (Intel Xeon).", "BoltzTraP2, band interpolation and search for valleys (8 atoms, 6 bands, 155 irreducible k-points): 2 s on 4 vCPUs (Intel Xeon).", "Together these used 1.9 vCPU-hours."]}}